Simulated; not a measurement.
{"film": "amorphous In₂O₃", "defect": "a doubly ionised oxygen vacancy", "series": "Oxygen vacancies in whole cells of amorphous In–Ga–Zn oxides, from film to film", "method": "Plane-wave PAW DFT in our DFT code, at the one k-point (¼, ¼, ¼) and at the film's own fixed lattice. r²SCAN found the structures, with the middle of a smooth cutoff at 330 eV in the searches and then at 540 eV. HSE06, DD-PBE0 and HISS are single points at those structures, at 510 eV. DD-PBE0 has 1/ε∞ = 0.243 of exact exchange, by the film's calculated ε∞, and HISS is a double range-separated hybrid. An even number of electrons was relaxed without spin, and then tested for a lower magnetic state in r²SCAN, but not in the hybrids. \"HSE06, relaxed\" has each structure converged again in HSE06. The search alone was at the k-point (½, ½, ½). A site is named by the metals about its O in the perfect film. A vacancy's site is the O's place that is left over when all O are matched to those by the least movement. The vacancy was relaxed at every O, and again with each near O halfway into it. Further starts came from a learned potential, which relaxed nine hard shakes at every O, and annealed the 16 lowest sites for 16 ps at up to 900 K. The neutral vacancy was relaxed at every O and about the lowest ionised forms, with metals drawn together, but had no anneal of its own, which may raise the level. A neutral form counts only if it keeps its electrons, though one that gives them to the conduction band may lie lower. A minimum or a hop wasn't kept if its atoms that move over 0.5 Å (16 or more, for a neutral form) form a chain across the cell, and so join their own images. A glass can relax for good when it's disturbed. So at low or limiting minima the defect was undone and the film relaxed, and any gain of over 0.05 eV was added back there, and at each minimum that is nearer to that film than to the first. That test can miss a gain, so a low site may still owe some of its depth to one. It can also find a gain that a form hadn't taken, which puts that form too high. A vacancy's O was put back in its own place and in other holes, 24 of them for the lowest sites. A minimum's chain across the cell was counted from the first film. But once the search had ended, up to two refused minima of charge +2 were tested further, if they lay over 0.05 eV under the lowest and had no chain as counted from a film that had relaxed for good. Each was kept if it stayed that low after more tests for a gain, and also after allowing for its change against plain vacancies in a cell four times as large. A gain that those tests found was also added back at any kept minimum that is nearer to its film than to every earlier one. The table's energies are r²SCAN single points at 540 eV on the search's structures. An O's lowest minimum may also be one that the search for hops came upon, and the low sites were searched hardest. The cell's lowest were relaxed again at 540 eV. A linear fit of ours, of the hybrids' energies to interatomic distances, then picked any further minima of charge +2 that a hybrid might put under the lowest, and up to three of those were converged too. One was passed over if it lay in another relaxed film, or if its own or a neighbour's undoing showed a gain in r²SCAN, or by that fit one of over half its depth in a hybrid. No value is the fit's. A formation energy has the Fermi level at the same method's conduction edge, with the atoms at rest, counts O from ½O₂ and H from ½H₂, and has Kumagai and Oba's correction for a charge's images, as the mean over the cell's converged structures at that charge. The level is the Fermi level at which the lowest forms that were found at the two charges tie, wherever they lie in the cell. It's counted from that edge, so one in the gap is negative. Lengths, charges and harmonic wavenumbers are r²SCAN's. In, Ga and Zn count as bonded to O within 2.65, 2.35 and 2.5 Å, and to H within 2.45, 2.2 and 2.25. A bond to O is broken or made if it passes that by 0.15 Å on both sides.", "film's_making": "The film is modelled by 7 cubic, periodic and stoichiometric cells of 180 atoms, with no surface and no hydrogen of their own. A learned potential cooled each from a melt, at 30 K/ps from 1,900 to 700 K, at no pressure. Most compositions were cooled more slowly, but those like this one then tend to crystallise. 5 more of this film's cells were dropped for beginning to crystallise. r²SCAN relaxed the cells to zero pressure, though a cube keeps a shear stress of about 1 GPa, and aged them: it put a vacancy (neutral, and +2) or a proton at each O, or a hydride beside each metal atom, relaxed, undid that and relaxed again, and kept any form that was over 0.04 eV lower with no O–O or metal–metal bond. A wider search can still find lower ones. A sputtered or ALD film isn't made so, and its structure may differ.", "known_errors": "In six cells of different compositions, r²SCAN's search for the ionised vacancy went on with more starts at every O, about 65% more hops and a longer anneal at 1,000 K, which lowered the lowest site in two, by 0.05 and 0.15 eV (2 and 10% of the long-range barrier). None of those cells was of lowered density. A minimum that is nearer to several relaxed films than to the first takes the greatest of their gains, which may be too much. At the search's own sites every method takes r²SCAN's gain, which the lowest has in about a third of the cells. Some of a site's depth in a hybrid may be a gain of the film's that r²SCAN lacks. The remaining tests were of defects at single sites in such films. Forms in five compositions were relaxed again in cells eight times as large, in r²SCAN at the lower cutoff and with no new search. Some bare vacancies then gave their electrons to the band, and fell by 0.4 to 1.5 eV (30% of r²SCAN's gap or more), so the small cell can hold forms that a film wouldn't. They were all three neutral ones whose filled level lay within 0.3 eV of the conduction edge, three of 13 from there to 0.7, and seven of nine at +1 within 0.6, but none of 13 deeper forms. With electrons kept at the defect, 39 levels moved by 0.05 eV (root mean square; 4% of that gap), and 81 formation energies by 0.06, but 20 others, in which more than five atoms move over 0.5 Å, by 0.18 (15%). At the same structures, 16 r²SCAN levels differed in VASP by 0.04 eV, and 40 formation energies by 0.07 (root mean squares; 3 and 5% of the gap). From each method's conduction edge, 29 levels lay on average 0.57 eV higher in r²SCAN than in the RPA with G₀W₀'s edge, and 0.40 higher in HSE06 (19 and 14% of G₀W₀'s gap). DD-PBE0's and HISS's differed from the RPA's by 2 and 5% of it (root mean squares), though their gaps are 17% wider.", "lab_check": "We found no measured thermodynamic level or formation energy of this defect in an amorphous film, so those and their trends with composition are unchecked. In crystalline ZnO, each method makes the vacancy deep, with no stable +1 charge, as is observed. Its filled level's depth there was 32% (1.0 eV) less than its absorption peak's energy in HSE06, which misses our bar of 0.8 eV, and 9 to 11% less in DD-PBE0 and HISS. With no bar set, 53 neutral vacancies' filled levels in amorphous InGaZnO₄ were compared with the mean optical depths of states in two sorts of transistor, which were put down to vacancies only by comparison with DFT. On average HSE06's were 17 and 31% too shallow, DD-PBE0's 36 and 13% too deep, and HISS's within 15%. HSE06's gap of amorphous InGaZnO₄ is 21% under measured ones, and DD-PBE0's and HISS's are 8 to 9% over.", "cell": {"name": "cell 1", "atoms": "In72 O108", "side_Å": 13.46, "film's_density_g/cm³": 6.77, "defects_per_cm³": "4e+20"}, "table_in_r²SCAN": {"columns": "the O that was taken out and its metals; after a plain relaxation, the O whose place is vacant, the furthest move of an atom in Å and the energy; and the energy of the lowest minimum that was found with the first O's place vacant. Energies are in eV, over the table's lowest.", "rows": ["72 In3 72 1.2 0.62 0.49", "73 In4 73 0.8 0.33 0.03", "74 In3 74 1.3 0.63 0.21", "75 In4 75 0.4 1.75 1.75", "76 In4 76 0.6 1.51 1.05", "77 In4 77 1.1 2.05 2.05", "78 In4 158 1.5 0.26 0.05", "79 In4 79 0.4 2.29 2.24", "80 In4 80 0.6 2.01 2.01", "81 In3 81 0.7 1.23 1.23", "82 In3 82 0.9 1.08 1.08", "83 In3 83 1.6 0.36 0.26", "84 In4 84 0.7 2.29 1.85", "85 In4 85 0.7 1.01 0.75", "86 In4 86 1.0 1.22 1.22", "87 In4 87 0.7 0.94 0.21", "88 In4 88 0.5 1.89 1.89", "89 In4 138 2.3 1.11 1.44", "90 In3 73 2.0 0.27 0.27", "91 In3 91 0.7 1.84 1.84", "92 In3 92 1.0 1.36 1.02", "93 In4 93 0.5 2.05 2.01", "94 In3 94 0.7 1.05 1.04", "95 In3 95 0.7 1.49 0.90", "96 In4 96 0.7 1.72 1.72", "97 In3 97 0.9 1.70 1.67", "98 In3 98 0.9 1.29 1.29", "99 In4 99 0.7 1.81 1.53", "100 In3 126 2.4 0.52 none", "101 In4 101 0.8 1.00 0.36", "102 In4 165 2.3 0.81 1.63", "103 In4 103 0.9 3.32 3.32", "104 In3 104 1.0 0.63 0.41", "105 In4 105 1.1 1.98 1.68", "106 In4 106 0.7 0.76 0.48", "107 In4 107 0.7 1.64 0.00", "108 In4 108 0.8 0.23 0.03", "109 In4 171 2.2 0.19 1.33", "110 In4 156 2.2 0.75 none", "111 In4 111 1.0 1.33 1.33", "112 In4 112 0.9 2.12 2.05", "113 In4 113 1.0 1.46 1.40", "114 In3 114 1.3 1.43 1.43", "115 In3 130 1.6 0.78 0.75", "116 In3 116 1.0 1.22 1.20", "117 In4 117 1.1 2.03 2.03", "118 In3 118 1.0 0.80 0.79", "119 In3 119 0.7 1.63 1.07", "120 In3 120 1.2 0.60 0.51", "121 In4 121 1.5 1.94 1.94", "122 In4 122 0.7 2.15 2.15", "123 In4 123 1.1 1.34 1.34", "124 In4 124 0.9 2.29 2.16", "125 In4 125 0.7 1.88 1.15", "126 In3 126 1.1 0.23 0.23", "127 In4 127 0.4 1.78 1.78", "128 In4 128 0.9 0.86 0.77", "129 In3 129 1.1 1.36 1.36", "130 In3 130 1.1 0.60 0.10", "131 In4 131 0.9 0.94 0.88", "132 In4 132 1.2 1.71 1.71", "133 In4 133 0.5 1.45 1.45", "134 In4 134 1.0 1.05 0.98", "135 In4 135 1.0 1.38 1.22", "136 In3 136 0.7 2.13 2.13", "137 In4 176 2.5 0.66 1.77", "138 In4 138 0.7 1.01 1.01", "139 In4 153 1.8 1.23 none", "140 In4 140 0.9 1.27 1.27", "141 In3 141 1.4 1.20 0.93", "142 In4 142 0.6 1.31 1.31", "143 In4 143 1.1 1.33 1.33", "144 In3 144 1.1 1.02 1.02", "145 In4 145 0.5 2.05 1.87", "146 In4 146 0.8 1.94 1.93", "147 In4 147 1.2 1.01 0.63", "148 In4 148 0.8 1.13 0.35", "149 In3 149 0.5 1.35 1.35", "150 In4 147 2.7 1.01 none", "151 In4 151 0.7 2.07 1.88", "152 In4 152 0.5 1.79 1.79", "153 In4 153 1.0 1.13 1.13", "154 In3 154 0.9 1.14 1.10", "155 In3 155 1.5 0.06 0.06", "156 In4 156 0.7 0.75 0.43", "157 In4 157 1.7 1.10 1.10", "158 In3 158 0.5 0.51 0.26", "159 In3 159 1.1 1.22 1.22", "160 In4 160 0.7 1.40 1.40", "161 In4 161 0.5 2.82 2.82", "162 In4 162 1.3 0.83 0.83", "163 In4 163 1.4 0.66 0.58", "164 In3 164 1.4 1.08 1.08", "165 In3 165 1.1 0.81 0.67", "166 In4 166 0.4 2.23 2.23", "167 In4 167 0.4 1.96 1.94", "168 In3 120 1.7 1.01 1.29", "169 In4 169 1.2 2.19 2.19", "170 In3 73 2.2 0.33 0.60", "171 In4 171 1.2 0.05 0.05", "172 In4 172 1.3 0.12 0.07", "173 In4 173 1.0 0.10 0.02", "174 In3 174 1.3 1.24 1.24", "175 In4 175 0.9 0.92 0.77", "176 In4 176 1.2 0.66 0.43", "177 In4 177 1.0 0.47 0.47", "178 In4 178 0.9 1.86 1.86", "179 In4 90 1.6 0.37 0.96"], "after_a_plain_relaxation": {"mean_eV": 1.24, "standard_deviation_eV": 0.65, "mean_by_metals_eV": {"In3": "0.99 at 36 sites", "In4": "1.36 at 72 sites"}}}, "cell's_gap_eV": {"r²SCAN": 1.18, "HSE06": 2.13, "DD-PBE0": 2.75, "HISS": 3.08, "HSE06, relaxed": 2.22}, "lowest_at_charge_+2": [{"site": "O 107 (In4)", "its_metals_in_the_perfect_film_(and_how_many_O_each_has)": "In at 2.05 Å (5 O), In at 2.17 Å (5 O), In at 2.20 Å (5 O), In at 2.34 Å (6 O)", "film's_change": {"furthest_move": "O by 1.45 Å", "move_over_0.5_Å": "17 O and 6 In", "bonds_broken": "10 In–O", "bonds_made": "10 In–O"}, "atoms_within_3.5_Å_xyz": "O 0.53 0.88 -1.17; In -0.08 1.89 0.52; O -1.54 -0.78 1.50; In 1.87 -0.72 -1.23; O 0.06 -1.94 -1.39; In 0.42 -1.25 2.06; O 1.23 1.00 2.02; In -1.01 0.37 -2.43; O 2.05 -1.65 0.70; O -2.71 -0.01 -1.23; O -1.24 1.83 2.38; In -3.05 -1.46 0.22; O -1.70 2.94 -0.37; O 3.39 0.61 -0.41", "formation_energy_eV": {"r²SCAN": 0.99, "HSE06": 1.0, "DD-PBE0": 1.55, "HISS": 1.99, "HSE06, relaxed": 1.08}}, {"site": "O 173 (In4)", "its_metals_in_the_perfect_film_(and_how_many_O_each_has)": "In at 2.11 Å (5 O), In at 2.13 Å (6 O), In at 2.30 Å (6 O), In at 2.37 Å (6 O)", "film's_change": {"furthest_move": "O by 2.05 Å", "move_over_0.5_Å": "14 O and 4 In", "bonds_broken": "10 In–O", "bonds_made": "14 In–O"}, "formation_energy_eV": {"r²SCAN": 1.0}, "notes": ["Here or in a minimum beside it the film itself has relaxed for good, for which 0.43 eV, from the search, was added to every method's energy."]}, {"site": "O 172 (In4)", "its_metals_in_the_perfect_film_(and_how_many_O_each_has)": "In at 2.08 Å (6 O), In at 2.15 Å (5 O), In at 2.16 Å (5 O), In at 2.26 Å (6 O)", "film's_change": {"furthest_move": "O by 1.24 Å", "move_over_0.5_Å": "6 O and 1 In", "bonds_broken": "5 In–O", "bonds_made": "3 In–O"}, "formation_energy_eV": {"r²SCAN": 1.06, "HSE06": 0.96, "DD-PBE0": 1.52, "HISS": 1.83, "HSE06, relaxed": 1.03}, "notes": ["The fit picked this site."]}], "lowest_at_charge_0,_from_228_starts": [{"site": "O 120 (In3)", "trapped_electrons": {"of_the_highest_filled_level": "In with 3 O has 22% (and gains 0.70 e), In with 4 O has 13% (and gains 0.39 e)", "closest_of_those_metals": "In–In at 2.81 Å, against 3.36 in the perfect film"}, "film's_change": {"furthest_move": "In by 0.72 Å", "move_over_0.5_Å": "2 In and 3 O", "bonds_broken": "2 In–O", "bonds_made": "2 In–O"}, "atoms_within_3.5_Å_xyz": "In 0.93 0.05 -1.03; In 0.40 -1.33 1.37; O -1.93 1.90 0.45; O 1.91 1.95 -0.35; O 0.03 1.30 -2.46; In 0.15 2.74 0.68; O 0.05 -2.87 -0.05; O 0.66 1.52 2.42; O -1.15 -0.71 2.72; O -2.60 -1.62 0.22; O 1.82 -1.15 -2.57; In -2.92 0.05 1.82; In -1.54 -2.82 -1.34", "formation_energy_eV": {"r²SCAN": 2.42, "HSE06": 2.34, "DD-PBE0": 2.34, "HISS": 2.93, "HSE06, relaxed": 2.27}, "notes": ["Converging it again in HSE06 moved an atom by 0.7 Å, to another structure, whose energy is the one given."]}, {"site": "O 120 (In3)", "trapped_electrons": {"of_the_highest_filled_level": "In with 3 O has 22% (and gains 0.71 e), In with 4 O has 13% (and gains 0.38 e)", "closest_of_those_metals": "In–In at 2.83 Å, against 3.36 in the perfect film"}, "film's_change": {"furthest_move": "O by 0.72 Å", "move_over_0.5_Å": "1 O and 2 In", "bonds_broken": "2 In–O", "bonds_made": "1 In–O"}, "formation_energy_eV": {"r²SCAN": 2.42, "HSE06": 2.3, "DD-PBE0": 2.3, "HISS": 2.83, "HSE06, relaxed": 2.27}}], "level_(+2/0)_from_the_conduction_edge_eV": {"r²SCAN": 0.72, "HSE06": 0.67, "DD-PBE0": 0.39, "HISS": 0.5, "HSE06, relaxed": 0.62}, "methods_agree_on_its_sign": true, "notes": ["In the search, the defect was undone at 73 minima of charge +2, and gains of up to 0.72 eV were added back at 116 of all 535.", "Of the minima that the fit picked, 2 were converged and kept; 1 was passed over for a likely gain of the film's, which wasn't added back."], "run_times": ["rough r²SCAN relaxations of a search, in our DFT code, 125 runs (179 to 180 atoms): 10 to 60 s each on one H200.", "relaxations with a learned potential, and not DFT, 2 runs (179 atoms): 153 to 158 s each on one shared H100.", "anneals by molecular dynamics, and relaxations with a learned potential, and not DFT, 2 runs (179 atoms): 330 to 376 s each on one shared H100.", "r²SCAN single points at the search's sites, with the search for lower states, in our DFT code, 6 runs (179 atoms): 71 to 93 s each on one H200.", "r²SCAN single points at the search's sites, with the search for lower states, in our DFT code (179 atoms): 90 s on one H100.", "r²SCAN relaxation and single point, in our DFT code, 12 runs (179 to 180 atoms): 12 to 19 s each on one H200.", "single points in HSE06, DD-PBE0, HISS, with the search for lower states, in our DFT code, 18 runs (179 to 180 atoms): 36 to 66 s each on one H200.", "HSE06 relaxation and single point, in our DFT code, 13 runs (179 to 180 atoms): 20 to 30 s each on one H200.", "single points in r²SCAN, HSE06, DD-PBE0, HISS, with the search for lower states, in our DFT code (180 atoms): 135 s on one H200.", "single points in HSE06, with the search for lower states, in our DFT code (180 atoms): 39 s on one H200.", "the whole cell's rough r²SCAN force constants, by finite differences, in our DFT code, 17 runs (179 atoms): 130 to 172 s each on one H200.", "r²SCAN saddle search and single point, in our DFT code, 6 runs (179 atoms): 12 to 20 s each on one H200.", "HSE06 saddle search and single point, in our DFT code, 7 runs (179 atoms): 29 to 88 s each on one H200.", "HSE06 saddle search and single point, in our DFT code, 2 runs (179 atoms): 31 to 33 s each on one H100.", "r²SCAN saddle search and single point, in our DFT code, 3 runs (179 atoms): 306 to 633 s each on 8 vCPUs (AMD EPYC, Intel Xeon).", "single points in HSE06, DD-PBE0, HISS, with the search for lower states, in our DFT code, 6 runs (179 atoms): 38 to 56 s each on one H100.", "r²SCAN relaxation and single point, in our DFT code, 3 runs (179 atoms): 219 to 392 s each on 8 vCPUs (AMD EPYC, Intel Xeon).", "the molecule O₂ in each method, in our DFT code (2 atoms): 53 s on one H200.", "the whole cell's rough r²SCAN force constants, by finite differences, in our DFT code, 3 runs (179 atoms): 139 to 174 s each on one H100.", "HSE06 relaxation and single point, in our DFT code, 2 runs (179 atoms): 30 to 33 s each on one H100."]}